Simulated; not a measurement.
{"formula": "Sc3MgIn4", "space_group": "I4/mmm", "property": "relaxed structure and formation energy", "method": {"name": "r²SCAN", "program": "dft", "known_error": "On alloys and other crystals with few anions or none in our tests, it missed measured formation enthalpies by 0.05 eV per atom and volumes by 1.5% on average. Its competing phases and elements may have used any of our builds. Put on one zero, their energies agreed within 0.13 meV per atom in nine of ten, but about one magnetic run in fifty ended in another state."}, "notes": ["A learned potential took the relaxation's first steps, and DFT finished it. No distortion of lower symmetry was looked for, except any that an order of spins or orbitals brings, so the crystal may be unstable against one.", "The hull is built from a list of measured and predicted phases of these elements, in the same method. Most of those were relaxed by a learned potential and then loosely by DFT, which in a few left the potential's cell as it was.", "In our tests the cohesive energies of 22 transition metals missed by 0.4 eV per atom on average, and a compound carries its elements' errors in proportion.", "The states at the Fermi level are averaged over about 0.1 eV.", "A label such as Sc1 counts that element's sites, in the structure's order.", "The formation energy is relative to hcp Sc (ferromagnetic in r²SCAN, unlike the real metal; the moments lower that metal by about 40 meV per Sc atom), hcp Mg and tetragonal In.", "Our list of phases has no other structure of this formula, so none was compared.", "r²SCAN can give a metal moments that are too large, or that the real one lacks, and can choose the wrong order."], "caution": "Some of these results are doubtful; see the notes after them.", "structure": {"cell": {"a": 4.494, "c": 17.522}, "sites": [["Sc", "2a", 0, 0, 0], ["Sc", "4e", 0, 0, 0.2453], ["Mg", "2b", 0, 0, 0.5], ["In", "8g", 0, 0.5, 0.1241]], "relaxed_in": "r²SCAN", "before_relaxation": {"source": "a calculated one from the Alexandria database", "space_group": "I4/mmm", "cell": {"a": 4.519, "c": 17.566}, "sites": [["Sc", "2a", 0, 0, 0], ["Sc", "4e", 0, 0, 0.2449], ["Mg", "2b", 0, 0, 0.5], ["In", "8g", 0, 0.5, 0.1242]]}}, "values": {"formation_energy_eV_per_atom": -0.474, "energy_above_hull_meV_per_atom": 23, "cohesive_energy_eV_per_atom": 3.4, "band_gap_eV": 0.0, "states_at_fermi_level_per_eV_per_atom": 0.47, "unenhanced_sommerfeld_coefficient_mJ_per_K2_per_mol_of_atoms": 1.12, "density_g_per_cm3": 5.8, "volume_Å3_per_atom": 22.12, "magnetic_order": "ferromagnetic", "kind_of_order_is_decided_in_this_method": false, "net_moment_μB_per_formula_unit": 0.98, "dimensions_of_bonding": 3, "is_polar": false, "nearest_neighbours_Å": {"Sc–In": 3.09, "Mg–In": 3.13}, "neighbours": {"Sc1": "8 In at 3.13 Å and 4 Mg at 3.18 Å [cuboctahedron]", "Sc2": "8 In (4 at 3.09 and 4 at 3.21 Å) and 4 Sc at 3.18 Å [cuboctahedron]", "Mg": "8 In at 3.13 Å and 4 Sc at 3.18 Å [cuboctahedron]", "In": "6 Sc (2 at 3.09, 2 at 3.13 and 2 at 3.21 Å), 2 Mg at 3.13 Å and 4 In at 3.18 Å [cuboctahedron]"}, "lowest_mixture_of_other_formulas": [{"formula": "ScIn", "space_group": "P4/mmm", "share_of_atoms": 0.5, "formation_energy_eV_per_atom": -0.556, "structure_is_from": "the Materials Project"}, {"formula": "ScMgIn2", "space_group": "P4/mmm", "share_of_atoms": 0.5, "formation_energy_eV_per_atom": -0.439, "structure_is_from": "Alexandria"}], "energy_above_that_mixture_meV_per_atom": 23}, "notes_on_the_results": {"notes": ["The relaxed crystal is itself among the listed phases, one from Alexandria.", "The magnetic order is undecided, since the lowest states are too close to rank with confidence."]}, "run_times": {"relaxation_and_ground_state": ["The learned potential PET-MAD, first guess at the structure, which DFT may not use (8 atoms): 12 s on 4 vCPUs (Intel Xeon).", "r²SCAN single point, 7 runs: from 8 s (8 atoms, 243 k-points, light settings) to 31 s (8 atoms, 512 k-points, spin-polarised) on 4 vCPUs (AMD EPYC), summing to 1.9 min.", "r²SCAN single point, 6 runs (spin-polarised): from 10 s (16 atoms, 100 k-points, light settings) to 39 s (32 atoms, 72 k-points, light settings) on 16 vCPUs (AMD EPYC), summing to 1.8 min.", "r²SCAN relaxation, 3 runs (spin-polarised, 5 steps): from 17 s (8 atoms, 512 k-points) to 54 s (16 atoms, 256 k-points) on 16 vCPUs, summing to 89 s.", "r²SCAN single point, 2 runs (spin-polarised, light settings): 50 s (16 atoms, 100 k-points) and 51 s (8 atoms, 243 k-points) on 4 vCPUs (AMD EPYC).", "r²SCAN single point with band energies (8 atoms, 512 k-points, bands at 127 k-points, spin-polarised): 16 s on 16 vCPUs (AMD EPYC).", "Together these used 72 vCPU-minutes."]}}